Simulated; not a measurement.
{"formula": "Ba2RhPd3Sn4", "space_group": "P-4m2", "property": "plasma frequency and Fermi velocity", "method": {"name": "r²SCAN", "program": "The DFT code and BoltzTraP2 26.3.1", "known_error": "In our tests on 28 metals, its plasma frequencies missed the measured ones by 13% in the median and were mostly too high, most of all in the magnets Fe and FeSn, at 1.7 and 2.6 times the measured."}, "notes": ["BoltzTraP2 interpolated the bands from 1365 irreducible k-points. The sums over the Fermi surface are at 300 K, without spin–orbit coupling. The plasma frequency is Drude's, unscreened. All electrons are taken to have one mean free path λ, which isn't calculated. Correlations that make electrons heavier are left out."], "values": {"plasma_frequency_eV": 4.22, "rms_fermi_velocity_1e5_m_per_s": 5.35, "resistivity_times_mean_free_path_1e-16_ohm_m2": 15.6, "lowest_plasma_frequency_eV": 2.7, "highest_plasma_frequency_eV": 4.8, "resistivity_times_mean_free_path_along_best_axis_1e-16_ohm_m2": 12.0, "resistivity_times_mean_free_path_along_worst_axis_1e-16_ohm_m2": 40.1}, "structure": {"cell": {"a": 4.719, "c": 10.89}, "sites": [["Ba", "2g", 0, 0.5, 0.2454], ["Rh", "1a", 0, 0, 0], ["Pd", "1b", 0.5, 0.5, 0], ["Pd", "2g", 0, 0.5, 0.6298], ["Sn", "1c", 0.5, 0.5, 0.5], ["Sn", "1d", 0, 0, 0.5], ["Sn", "2g", 0, 0.5, 0.8852]], "relaxed_in": "r²SCAN", "starting_structure": "a calculated one from the Alexandria database"}, "ground_state": {"method": "r²SCAN", "program": "dft", "energy_above_hull_meV_per_atom": 13, "magnetic_order": "none"}, "notes_on_the_results": {"notes": ["The plasma frequency is 4.80 eV in the ab plane and 2.70 along c, with a root mean square of 4.22. On their own k-mesh, these sums have 0.58 states per eV and atom at the Fermi level.", "The resistivity times λ is 12.0 × 10⁻¹⁶ Ω m² in the ab plane and 40.1 along c, with a harmonic mean of 15.6."]}, "run_times": {"this_property": ["r²SCAN single point with band energies (10 atoms, 196 k-points, bands at 40 k-points): 29 s on 4 vCPUs (AMD EPYC).", "r²SCAN single point with band energies, 9 runs (10 atoms, 196 k-points): from 16 s (bands at 93 k-points) to 50 s (bands at 320 k-points) on 16 vCPUs (AMD EPYC), summing to 4.9 min.", "BoltzTraP2, band interpolation and Boltzmann transport, 5 runs (10 atoms, 8 bands): from 3 s (40 irreducible k-points) to 14 s (1,365 irreducible k-points) on 4 vCPUs (AMD EPYC), summing to 33 s.", "Together these used 82 vCPU-minutes."]}}